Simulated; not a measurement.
{"formula": "YZrAg6", "space_group": "Pmm2", "property": "electric field gradients and quadrupole couplings", "method": {"name": "r²SCAN", "program": "dft", "known_error": "In our tests on 74 crystals, 83 quadrupole couplings of various elements lay typically 10% from the measured ones, and within 25% four times in five, though small ones can be far off."}, "notes": ["The gradients are for atoms at rest. Vzz is the tensor's principal value of largest size. A coupling is the size of eQVzz/h, for the isotope's tabulated quadrupole moment Q (Stone, IAEA, INDC(NDS)-0833, 2021). A site's number counts its element's sites in the structure's order."], "caution": "Some of these results are doubtful; see the notes after them.", "structure": {"cell": {"a": 4.912, "b": 6.16, "c": 5.065}, "sites": [["Y", "1a", 0, 0, 0], ["Zr", "1d", 0.5, 0.5, 0.3131], ["Ag", "1b", 0, 0.5, 0.9887], ["Ag", "1c", 0.5, 0, 0.3483], ["Ag", "2g", 0, 0.2664, 0.4939], ["Ag", "2h", 0.5, 0.258, 0.8188]], "relaxed_in": "r²SCAN", "starting_structure": "a calculated one from the Open Quantum Materials Database"}, "values": {"sites": {"Y": {"Vzz_1e21_V_per_m2": 2.34, "asymmetry": 0.38}, "Zr": {"Vzz_1e21_V_per_m2": 3.1, "asymmetry": 0.35, "Vzz_axis": "along c", "isotope": "91Zr", "quadrupole_coupling_size_MHz": 13.2, "highest_NQR_line_MHz": 3.87}, "Ag1": {"Vzz_1e21_V_per_m2": 4.55, "asymmetry": 0.87}, "Ag2": {"Vzz_1e21_V_per_m2": 4.32, "asymmetry": 0.91}, "Ag3": {"Vzz_1e21_V_per_m2": -3.33, "asymmetry": 0.4}, "Ag4": {"Vzz_1e21_V_per_m2": 2.6, "asymmetry": 0.25}}}, "ground_state": {"method": "r²SCAN", "program": "dft", "energy_above_hull_meV_per_atom": 29, "magnetic_order": "none"}, "notes_on_the_results": {"notes": ["At Y, Ag1, Ag2, Ag3 and Ag4, a coarser mesh of k-points may change the gradient by up to a quarter, or by 0.04 × 10²¹ V/m² where it is small.", "Where the asymmetry is near 1, Vzz's sign and axis say little."]}, "run_times": {"this_property": ["r²SCAN single point with electric field gradients, 2 runs (8 atoms): 26 s (1,260 k-points) and 40 s (2,592 k-points) on 16 vCPUs (AMD EPYC)."]}}